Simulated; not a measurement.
{"formula": "LiTl2CeBr6", "space_group": "P2_1/c", "property": "relaxed structure and formation energy", "method": {"name": "r²SCAN+U (U = 1 eV on Ce)", "program": "dft", "known_error": "On oxides and halides of Ce and uranium in our tests, it missed measured formation enthalpies by 0.04 eV per atom on average."}, "notes": ["A learned potential took the relaxation's first steps, and DFT finished it. No distortion of lower symmetry was looked for, except any that an order of spins or orbitals brings, so the crystal may be unstable against one.", "The values with spin–orbit coupling rest on a further run, with no atom moved and the spins started along c. All the others leave it out.", "The hull is built from a list of measured and predicted phases of these elements, in the same method. Most of those were relaxed by a learned potential and then loosely by DFT, which in a few left the potential's cell as it was.", "The energies of the metals with a U, and of O₂, F₂ and Cl₂, each have a shift that is fitted to measured formation enthalpies.", "A label such as Br1 counts that element's sites, in the structure's order.", "The formation energy is relative to bcc Li, hcp Tl, Ce's fitted energy and solid Br₂.", "Our list of phases has no other structure of this formula, so none was compared.", "The electrons with a U may settle in several states, and this is the lowest that a search found in this cell. The moment on Ce is the spin alone, without the orbital moment, which opposes the spin and is usually larger.", "The formation energy isn't corrected for spin–orbit coupling.", "In our tests on UO₂, CeO₂ and CeF₃, the gap in r²SCAN+U was about 1 to 3 eV too narrow (against the measured gaps in Chen and Kaltsoyannis, J. Phys. Chem. C 126, 11426, 2022; Lukens et al., Chemical Science, 2023; and Itoh et al., Journal of Luminescence, 2009).", "r²SCAN+U can choose the wrong magnetic order, or give one to a crystal that really has none."], "caution": "Some of these results are doubtful; see the notes after them.", "values": {"formation_energy_eV_per_atom": -1.639, "energy_above_hull_meV_per_atom": 32, "band_gap_eV": 2.12, "gap_is_direct": true, "least_direct_gap_eV": 2.12, "density_g_per_cm3": 5.23, "volume_Å3_per_atom": 32.87, "magnetic_order": "ferromagnetic", "kind_of_order_is_decided_in_this_method": false, "net_moment_μB_per_formula_unit": 1.0, "band_gap_with_spin_orbit_eV": 2.05, "dimensions_of_bonding": 3, "is_polar": false, "nearest_neighbours_Å": {"Li–Br": 2.74, "Ce–Br": 2.91, "Tl–Br": 3.33}, "neighbours": {"Li": "6 Br (2 at 2.74, 2 at 2.80 and 2 at 2.81 Å) [LiBr₆ octahedron]", "Tl": "8 Br at 3.33 to 3.81 Å [1 more Br at 4.39 Å]", "Ce": "6 Br (2 at 2.91 and 4 at 2.92 Å) [CeBr₆ octahedron]", "Br1": "1 Li at 2.81 Å, 1 Ce at 2.92 Å and 3 Tl (1 at 3.35, 1 at 3.58 and 1 at 3.70 Å)", "Br2": "1 Li at 2.80 Å, 1 Ce at 2.92 Å and 3 Tl (1 at 3.37, 1 at 3.55 and 1 at 3.81 Å)", "Br3": "1 Li at 2.74 Å, 1 Ce at 2.91 Å and 2 Tl at 3.33 and 3.36 Å"}, "lowest_mixture_of_other_formulas": [{"formula": "Tl2CeBr5", "space_group": "Pnma", "share_of_atoms": 0.8, "formation_energy_eV_per_atom": -1.652, "structure_is_from": "Alexandria"}, {"formula": "LiBr", "space_group": "P6_3mc", "share_of_atoms": 0.2, "formation_energy_eV_per_atom": -1.743, "structure_is_from": "the Materials Project"}], "energy_above_that_mixture_meV_per_atom": 32}, "structure": {"cell": {"a": 7.558, "b": 7.98, "c": 13.2, "beta": 124.34}, "sites": [["Li", "2a", 0, 0, 0], ["Tl", "4e", 0.2219, 0.0775, 0.7467], ["Ce", "2d", 0.5, 0, 0.5], ["Br", "4e", 0.1389, 0.2015, 0.4527], ["Br", "4e", 0.2551, 0.6931, 0.4531], ["Br", "4e", 0.3379, 0.018, 0.2412]], "relaxed_in": "r²SCAN+U (U = 1 eV on Ce)", "before_relaxation": {"source": "a calculated one from the Alexandria database", "space_group": "P2_1/c", "cell": {"a": 7.666, "b": 8.029, "c": 13.329, "beta": 124.58}, "sites": [["Li", "2a", 0, 0, 0], ["Tl", "4e", 0.2238, 0.0732, 0.7467], ["Ce", "2d", 0.5, 0, 0.5], ["Br", "4e", 0.1452, 0.2046, 0.4521], ["Br", "4e", 0.2506, 0.6984, 0.4526], ["Br", "4e", 0.3384, 0.02, 0.2424]]}}, "notes_on_the_results": {"notes": ["Through its 6 Br, Li shares faces with 2 Tl, edges with 4 Tl, and corners with 2 Tl and 6 Ce. Through its 8 Br, Tl shares faces with 1 Li and 1 Ce, edges with 2 Li, 4 Tl and 2 Ce, and corners with 1 Li, 6 Tl and 1 Ce. Through its 6 Br, Ce shares faces with 2 Tl, edges with 4 Tl, and corners with 6 Li and 2 Tl.", "The LiBr in the mixture lies 7 meV per atom below its usual form, which is in space group Fm-3m (COD 9008664).", "The magnetic order is undecided, since the lowest states are too close to rank with confidence. The spins lie 7.6 Å or more apart and hardly couple, so they would be paramagnetic at all but the lowest temperatures.", "Occupations of the f shells' natural orbitals, out of 1 for each spin, with U = 1 eV on Ce: Ce, majority 1.00, 0.03 × 3, 0.01 × 3 and minority 0.02 × 3, 0.01 × 3, 0.00.", "The band gap is direct, at the zone-boundary point k = (0.5, 0, 0). Both edges of the gap belong to the majority spin. The valence bands are as high at Γ, to within 0.01 eV. Here k is in the reciprocal axes of the conventional cell."]}, "run_times": {"relaxation_and_ground_state": ["The learned potential PET-MAD, first guess at the structure, which DFT may not use (20 atoms): 16 s on 4 vCPUs (AMD EPYC).", "r²SCAN+U single point, 6 runs (20 atoms): from 38 s (8 k-points, spin-polarised, light settings) to 14 min (18 k-points, spin-polarised) on 4 vCPUs (Intel Xeon), summing to 19 min.", "r²SCAN+U single point, 8 runs (spin-polarised, light settings): from 21 s (20 atoms, 24 k-points) to 76 s (40 atoms, 12 k-points) on 16 vCPUs (Intel Xeon), summing to 5.2 min.", "r²SCAN+U search for the lowest filling of the orbitals, 2 runs (20 atoms, 4 k-points, spin-polarised, light settings): 49 s to 6.8 min each on 4 vCPUs (Intel Xeon).", "r²SCAN+U relaxation, 3 runs (20 atoms, spin-polarised): from 2.0 min (18 k-points, 8 steps) to 5.0 min (75 k-points, 2 steps) on 16 vCPUs (Intel Xeon), summing to 11 min.", "r²SCAN+U single point with band energies, 3 runs (20 atoms, spin-polarised): from 30 s (12 k-points, bands at 17 k-points) to 1.7 min (75 k-points, bands at 70 k-points) on 16 vCPUs (Intel Xeon), summing to 3.3 min.", "r²SCAN+U+SOC single point with band energies (20 atoms, 12 k-points, bands at 17 k-points): 3.8 min on 16 vCPUs (Intel Xeon).", "Together these used 8.1 vCPU-hours."]}}